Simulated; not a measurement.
{"material": "amorphous Ge₃₂Te₄₀Se₂₈", "family": "selector and phase-change alloys", "design": {"base": "Ge", "second": "Te", "second_percent": 40, "third": "Se", "third_percent": 28, "fourth": null, "fourth_percent": 0}, "nominal_atomic_percent": {"Ge": 32.0, "Se": 28.0, "Te": 40.0}, "method": "One cell of this glass, which learned potentials quenched from the melt and DFT then relaxed. One cell's values scatter about the glass's. The melts were cooled under a load, which was chosen to bring six trial glasses near their measured densities. So fast a quench leaves more disorder than a real glass has, and the composition may really crystallise or unmix. VASP then calculated the cells in r²SCAN+rVV10 at one k-point, without spin. A cell counts as relaxed if no force is over 0.15 eV/Å. A learned potential proposes how the ions follow a strain or a field, and directions in which it slides are pinned. That can leave one cell's modulus a fifth too high. The moduli are Voigt's averages, an upper bound. Neighbours are counted within 0.4 Å of the sum of their covalent radii but not across four-membered rings, and their means are over the atoms. The mean bond length averages each kind of bond's median. The formation energy is from the elements' crystals and molecules, whose runs had their own cutoff and k-meshes, with no correction. The electrons' responses are plain r²SCAN's. The spectrum is of independent electrons on a finer mesh, with the empty bands raised by HSE06's shift. Tauc's line is fitted where α is 100,000 to 400,000 per cm. The index is at 1550 nm, from that spectrum alone. The index leaves out the defects' absorption, below the Tauc gap or under 0.25 eV in r²SCAN. A nearly gapless cell's index can be a fifth from the others'.", "check_against_measurements": {"summary": "Against measurements on chalcogenide films and glasses, this method's mean error, and its root-mean-square error in a change, were: density 3% low and 4% (32 cases, and 1 with no value); Young's modulus 14% low and 20% (32 cases); index 7% high and 11% (18 cases); dielectric constant κ 4% high and 24% (8 cases, and 2 with no value); Tauc gap 22% low and 29% (27 cases). Over amorphous materials of all sorts, they were 1% high and 2% for 50 bond lengths, and 1% high and 13% for 53 coordination numbers. Between like materials the Tauc gap did no better than predicting no change. There were too few cases to judge dielectric constant κ. No formation energy or thermal conductivity was compared.", "properties": {"density": {"bar": "met", "least_change_taken_as_resolved": "10%"}, "Young's modulus": {"bar": "missed, with an error in a change of 20%, against a bar of 13% and 44% for predicting no change", "least_change_taken_as_resolved": "22%"}, "refractive index": {"bar": "missed, with an error in a change of 11%, against a bar of 3.5% and 22% for predicting no change", "least_change_taken_as_resolved": "13%"}, "mean bond length": {"bar": "missed, with an error in a change of 2.7% among films, against a bar of 2% and 22% for predicting no change", "least_change_taken_as_resolved": "4%"}, "mean coordination number": {"bar": "missed, with an error in a change of 13% (15% among films), against a bar of 10% and 69% for predicting no change", "least_change_taken_as_resolved": "17%"}}, "failed": {"Tauc gap, between like materials": "an error in a change of 29%, against a bar of 9% and 24% for predicting no change"}}, "atoms_in_the_cell": {"Ge": 32, "Se": 28, "Te": 40}, "density_g_per_cm3": 4.893, "youngs_modulus_gpa": 17.061, "mean_coordination": 2.62, "mean_bond_length_angstrom": 2.555, "formation_energy_ev_per_atom": -0.046, "static_dielectric_constant": 15.38, "refractive_index": 3.405, "tauc_gap_ev": 0.917, "bulk_modulus_gpa": 13.562, "shear_modulus_gpa": 6.611, "electronic_dielectric_constant": 10.039, "hse06_gap_between_levels_at_gamma_ev": 1.022, "failures": [], "structure_from_the_learned_potential": {"cubic_cell_side_angstrom": 14.756, "positions_angstrom": {"Ge": [[8.603, 13.367, 14.475], [0.495, 4.282, 6.991], [4.772, 8.152, 8.101], [6.614, 5.831, 4.736], [13.011, 8.912, 6.579], [11.256, 9.805, 9.564], [14.628, 3.112, 2.646], [4.06, 3.67, 5.96], [12.238, 1.517, 9.079], [2.445, 14.382, 12.587], [12.36, 8.365, 12.161], [7.323, 12.582, 3.691], [2.051, 6.58, 10.226], [13.17, 13.703, 0.801], [6.216, 1.518, 3.628], [7.871, 3.148, 6.614], [1.781, 6.642, 4.177], [0.425, 9.776, 2.422], [8.985, 5.387, 1.06], [4.594, 2.451, 13.434], [4.193, 7.84, 11.97], [7.154, 9.951, 6.755], [7.172, 1.471, 1.278], [4.889, 0.636, 10.236], [4.151, 11.91, 10.684], [14.257, 6.866, 7.342], [12.329, 11.69, 4.66], [13.347, 4.99, 10.592], [13.915, 0.689, 5.631], [12.346, 12.796, 7.933], [1.19, 2.606, 14.652], [5.101, 12.94, 7.501]], "Se": [[5.431, 0.538, 7.924], [13.438, 9.711, 10.511], [2.48, 12.003, 12.351], [13.954, 3.801, 0.436], [2.546, 0.718, 10.502], [13.165, 1.356, 3.311], [1.845, 7.721, 12.322], [2.059, 2.357, 2.091], [2.662, 3.85, 13.269], [13.936, 11.083, 7.336], [10.775, 8.857, 7.42], [5.81, 2.538, 11.348], [5.2, 7.429, 14.061], [7.04, 11.81, 8.302], [3.127, 12.179, 8.575], [4.049, 0.281, 14.215], [5.781, 3.815, 7.621], [10.469, 12.039, 9.198], [1.327, 8.926, 4.599], [8.762, 4.699, 5.071], [4.387, 6.045, 10.366], [9.77, 11.643, 13.318], [5.012, 9.565, 5.897], [5.82, 3.363, 0.461], [5.888, 13.474, 11.211], [10.145, 8.504, 11.236], [13.347, 6.244, 12.631], [5.179, 3.773, 3.858]], "Te": [[0.884, 13.536, 2.211], [11.479, 11.894, 2.087], [12.729, 2.928, 6.916], [1.016, 4.205, 9.968], [4.586, 12.354, 4.977], [7.928, 0.792, 5.471], [10.645, 2.183, 14.471], [8.688, 0.853, 13.094], [2.296, 11.372, 1.25], [1.38, 8.356, 8.497], [9.549, 13.907, 2.15], [6.994, 10.652, 1.896], [13.92, 14.298, 9.343], [11.793, 12.953, 12.583], [7.486, 7.686, 7.931], [0.694, 7.58, 0.911], [3.113, 6.05, 6.382], [2.032, 2.085, 6.234], [13.962, 11.649, 13.884], [14.301, 5.146, 4.287], [11.472, 14.14, 5.872], [12.153, 2.826, 11.328], [8.941, 10.843, 5.059], [9.351, 2.976, 2.127], [9.072, 3.34, 8.932], [5.543, 9.702, 10.627], [6.212, 12.326, 14.658], [2.962, 6.353, 1.927], [0.205, 12.393, 4.648], [9.893, 8.266, 3.385], [12.522, 9.254, 14.635], [9.723, 0.696, 9.107], [7.59, 7.7, 13.162], [4.036, 0.116, 3.862], [12.109, 6.277, 8.783], [0.16, 0.499, 13.42], [11.285, 6.484, 1.555], [7.136, 6.798, 2.226], [8.699, 5.203, 13.215], [12.622, 8.78, 3.993]]}}, "structure_relaxed_by_dft": {"cubic_cell_side_angstrom": 14.844, "positions_angstrom": {"Ge": [[8.648, 13.383, 14.592], [0.547, 4.248, 7.092], [4.893, 8.195, 8.23], [6.664, 5.82, 4.804], [13.181, 8.992, 6.571], [11.351, 9.846, 9.529], [14.588, 3.132, 2.741], [4.084, 3.711, 6.046], [12.347, 1.535, 9.17], [2.385, 14.434, 12.684], [12.515, 8.434, 12.113], [7.309, 12.651, 3.801], [2.228, 6.688, 10.255], [13.165, 13.678, 0.787], [6.24, 1.563, 3.593], [7.91, 3.145, 6.677], [1.823, 6.619, 4.219], [0.354, 9.599, 2.339], [9.049, 5.47, 1.058], [4.501, 2.415, 13.577], [4.317, 8.012, 12.081], [7.194, 10.088, 6.885], [7.191, 1.494, 1.236], [4.862, 0.649, 10.357], [4.17, 12.035, 10.763], [14.556, 6.938, 7.149], [12.277, 11.747, 4.743], [13.582, 5.058, 10.54], [14.001, 0.626, 5.607], [12.384, 12.897, 7.969], [1.075, 2.537, 14.813], [5.141, 13.106, 7.578]], "Se": [[5.523, 0.59, 8.06], [13.56, 9.792, 10.449], [2.442, 12.054, 12.373], [13.924, 3.745, 0.486], [2.511, 0.715, 10.621], [13.107, 1.375, 3.355], [1.963, 7.871, 12.33], [1.915, 2.278, 2.169], [2.562, 3.803, 13.444], [14.0, 11.224, 7.323], [10.924, 8.917, 7.37], [5.741, 2.54, 11.512], [5.286, 7.752, 14.22], [7.129, 12.027, 8.334], [3.162, 12.355, 8.651], [3.953, 0.248, 14.362], [5.843, 3.899, 7.666], [10.48, 12.056, 9.148], [1.442, 8.936, 4.491], [8.806, 4.656, 5.087], [4.583, 6.174, 10.53], [9.818, 11.66, 13.431], [5.026, 9.686, 6.097], [5.797, 3.368, 0.451], [5.87, 13.595, 11.375], [10.292, 8.498, 11.192], [13.564, 6.338, 12.567], [5.126, 3.772, 3.897]], "Te": [[0.78, 13.509, 2.161], [11.497, 11.866, 2.1], [12.896, 2.863, 6.961], [1.206, 4.299, 10.069], [4.619, 12.468, 5.054], [7.841, 0.783, 5.532], [10.661, 2.164, 14.494], [8.668, 0.817, 13.225], [2.071, 11.325, 1.063], [1.505, 8.455, 8.534], [9.635, 13.954, 2.152], [6.895, 10.739, 2.003], [13.924, 14.317, 9.504], [11.811, 12.873, 12.461], [7.65, 7.872, 8.113], [0.767, 7.377, 0.911], [3.204, 6.11, 6.421], [2.108, 2.082, 6.392], [14.047, 11.701, 13.864], [14.369, 5.231, 4.396], [11.521, 14.322, 5.97], [12.325, 2.944, 11.343], [8.921, 10.818, 5.07], [9.359, 3.001, 2.058], [9.142, 3.358, 8.989], [5.604, 9.849, 10.64], [6.234, 12.381, 14.772], [3.036, 6.224, 1.996], [0.094, 12.412, 4.631], [9.943, 8.274, 3.429], [12.694, 9.289, 14.621], [9.817, 0.75, 9.273], [7.705, 7.987, 13.405], [4.117, 0.025, 3.688], [12.407, 6.283, 8.667], [0.071, 0.43, 13.495], [11.385, 6.524, 1.546], [7.181, 6.819, 2.303], [8.615, 5.417, 13.311], [12.685, 8.958, 3.967]]}}, "run_times": ["melt and quench on a learned NEP in LAMMPS, and an anneal on PET-MAD-S 1.6, 6 runs (100 atoms): 1,005 to 1,067 s each on 4 vCPUs (AMD EPYC).", "r²SCAN+rVV10 relaxation in VASP, 6 runs (100 atoms): 582 to 2,028 s each on 16 vCPUs (AMD EPYC, Intel Xeon).", "r²SCAN response to a field in VASP, 4 runs (100 atoms): 1,343 to 4,058 s each on 16 vCPUs (AMD EPYC, Intel Xeon).", "r²SCAN+rVV10 force constants in VASP, 4 runs (100 atoms): 549 to 784 s each on 16 vCPUs (AMD EPYC).", "r²SCAN+rVV10 elastic constants in VASP, 6 runs (100 atoms): 669 to 1,291 s each on 16 vCPUs (AMD EPYC, Intel Xeon).", "HSE06 levels in VASP, 4 runs (100 atoms): 179 to 266 s each on 16 vCPUs (AMD EPYC, Intel Xeon).", "r²SCAN optical spectrum in VASP, 4 runs (100 atoms): 446 to 829 s each on 16 vCPUs (AMD EPYC, Intel Xeon)."]}